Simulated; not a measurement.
{"formula": "CaMnF5", "space_group": "C2/c", "property": "lattice thermal conductivity", "of": {"temperature_K": 300}, "method": {"name": "harmonic phonons by finite displacements in r²SCAN+U", "program": "Our DFT code for the forces and phonopy 4.13 for the interpolation, with our own scripts for the force constants and sums", "known_error": "In our tests of r²SCAN, 11 of 136 crystals with a measured structure had an imaginary mode, and in 7 crystals whose lowest mode was at 20i to 73i cm⁻¹, VASP's lay within 9 cm⁻¹ of it."}, "notes": ["Wavevectors q are in the reciprocal axes of the conventional cell.", "The remaining notes are on the crystal's structure and ground state.", "In our tests on five chlorides and bromides, the gap in r²SCAN with a U was up to 1.5 eV too narrow. We have tested no fluoride, whose gap may be several eV too narrow.", "r²SCAN+U can choose the wrong magnetic order, or give one to a crystal that really has none."], "caution": "Some of these results are doubtful; see the notes after them.", "structure": {"cell": {"a": 9.008, "b": 6.377, "c": 7.875, "beta": 116.19}, "sites": [["Ca", "4e", 0, 0.4552, 0.25], ["Mn", "4a", 0, 0, 0], ["F", "4e", 0, 0.0947, 0.25], ["F", "8f", 0.0106, 0.2971, 0.9681], ["F", "8f", 0.2253, 0.0166, 0.6168]], "relaxed_in": "r²SCAN+U (U = 1.7 eV on Mn)", "starting_structure": "a calculated one from the Materials Project"}, "values": {"conductivity_W_per_m_K": null}, "ground_state": {"method": "r²SCAN+U", "program": "our DFT code", "energy_above_hull_meV_per_atom": 0, "magnetic_order": "antiferromagnetic"}, "notes_on_the_results": {"notes": ["No conductivity was calculated, since the Boltzmann equation needs every phonon to be real.", "There are imaginary modes at 1 of the 6 wavevectors that were calculated. The lowest calculated mode is 23i cm⁻¹ at q = (1/2, 1/2, 0). It has 100% of its kinetic energy on F. F moves furthest. So the crystal would probably distort at 0 K, unless zero-point motion prevents it. Heat can make such a structure stable, which harmonic phonons can't show."]}, "run_times": {"this_property": ["Our DFT code, r²SCAN+U single point, 107 runs (spin-polarised): from 17 s (14 atoms, 128 k-points) to 52 s (28 atoms, 64 k-points) on 16 vCPUs (AMD EPYC), summing to 63 min.", "Our DFT code, PBEsol+U single point, 4 runs (14 atoms, spin-polarised): from 12 s (36 k-points, light settings) to 18 s (48 k-points) on 4 vCPUs (Intel Xeon), summing to 57 s.", "Our DFT code, PBEsol+U single point (14 atoms, 192 k-points, spin-polarised): 17 s on 16 vCPUs (AMD EPYC).", "Our DFT code, PBEsol+U search for the lowest filling of the orbitals, 2 runs (14 atoms, 15 k-points, spin-polarised, light settings): 8 s each on 4 vCPUs (Intel Xeon).", "Our DFT code, PBEsol+U relaxation (14 atoms, 48 k-points, spin-polarised, 6 steps): 13 s on 16 vCPUs (AMD EPYC).", "Our DFT code, PBEsol+U single point with band energies, 3 runs (14 atoms, 192 k-points, spin-polarised): from 19 s (bands at 88 k-points) to 28 s (bands at 184 k-points) on 16 vCPUs (AMD EPYC), summing to 69 s.", "Our DFT code, PBEsol+U DFPT permittivity and Born charges with their ground state (14 atoms, 75 k-points, 144-point k-mesh for the field's response in a reduced basis, 600-point k-mesh for the sum of the electric susceptibility, spin-polarised): 3.4 min on 16 vCPUs (AMD EPYC).", "phonopy, phonon spectrum and thermal properties from given force constants (14 atoms): 8 s on 4 vCPUs (AMD EPYC).", "phonopy, phonon density of states from given force constants (14 atoms): 3 s on 4 vCPUs (AMD EPYC).", "Together these used 18 vCPU-hours."]}}